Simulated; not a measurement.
{"case": "N in place of As at the interface of AlAs on GaAs(001)", "method": "The results below are calculated by density functional theory, and not measured. Each follows the name of its functional. The learned potential PET-MAD relaxed 71 starting structures. From its lowest, r²SCAN in our DFT code (PAW, 500 eV, Gaussian smearing of 0.1 eV) relaxed 6 to 0.02 eV/Å on a shifted 3×3 k-mesh, and gave the listed sites' values on 5×5. The cell keeps the clean superlattice's size. HSE06, also in our DFT code, ran on the whole cell at r²SCAN's structures. Its value is its difference from r²SCAN on 2×2, added to r²SCAN's. Taking that on 2×2 with another shift instead moves the energies and shifts that are given by up to 0.01 eV. Band edges are the bulk crystal's in the same functional, placed in the cell by the potential at its atoms. For the lower density, only each region's lowest site, and any undistorted rival of a distorted one, were relaxed again by r²SCAN in a wider cell, with spin where they had it and values on 3×3. The meshes leave a change of under about 0.03 eV between the densities unresolved. A site has spin only where a moment is given. Nothing has spin–orbit coupling.", "check_against_measurements": "Eight partition energies, of B, P and As between Si or Ge and SiGe and of Be and Zn at junctions on GaAs and InP, were compared with values worked out from measured concentrations, after scaling to the measured alloy where that differed. r²SCAN had the preferred side right in all eight and missed them by 0.05 eV (root mean square), and HSE06 by 0.07 eV, against 0.12 eV for guessing no preference. Arsenic was tested only against Ge, and the values on Si are means over two ordered alloys, of which that with 25% Ge gave P no preference. No measurement tested the segregation energies to the interface itself, the shifts, the offsets, any interstitial, any other dopant or host, or any other sort of junction.", "numerical_checks": "In 13 cases at such junctions, r²SCAN single points in VASP came within 0.02 eV of our DFT code's for one segregation energy each and any shift, and a finer k-mesh moved those by up to 0.02 eV. A longer search found no lower site for that energy. In eight more, with Li, Na, Cu, Br, Tl, Pb, Sc and Cd, r²SCAN in VASP came within 0.03 eV.", "limits": "This is one ordered interface at 0 K, with one dopant atom in each cell. It has no steps, dislocations, vacancies, clusters or second phases, which can dominate a real sample, and nothing tests whether so much of the dopant would dissolve.", "interface": "Calculated figures here are r²SCAN's, unless another method is named. The cell is a coherent (001) superlattice of 28 Å of GaAs and 28 Å of AlAs, in the zinc-blende structure, at r²SCAN's lattice constant of GaAs (a = 5.667 Å). The AlAs is compressed by 0.2% in the plane. The two crystals share a plane of As at each interface, which is counted with the crystal below it. The atoms and the period were relaxed in r²SCAN from the ideal lattice's sites. No intermixed or stepped interface was tried, and there are no dislocations.", "definitions": "The segregation energy is that of the cell with N on the lowest site found at the interface, less that with it on the lowest found in one side's interior, both in place of As. It is negative where the dopant prefers the interface, which reaches from about 3.6 Å under the boundary to 3.6 Å over it. The boundary is the height at which GaAs, below, meets AlAs. The energies in sites count from that lowest site at the interface. Every cell is neutral and has one dopant, so in an interior too the dopants form a sheet. Its carriers can pass to the other side, 1 to 2 nm away, so that reference isn't a bulk crystal's at a set Fermi level. The shift is the rise that the dopant gives to the bands of AlAs against those of GaAs, from the electrostatic potential at each side's deep atoms, followed along its slope to the boundary. Only one of the cell's two interfaces is doped. An offset is the edge of AlAs less that of GaAs. It wasn't tried in place of Ga or Al or as an interstitial, where it may lie lower.", "dopant_density_in_1e14_per_cm2": 1.56, "segregation_energy_eV": {"from the interior of GaAs": {"r2SCAN": -1.22, "HSE06": -1.21}, "from the interior of AlAs": {"r2SCAN": -0.03, "HSE06": -0.02}}, "band_offset_shift_eV": {"r2SCAN": 0.02, "HSE06": 0.01}, "lowest_site_at_the_interface": {"relaxed_in": "r2SCAN", "place": "the second atomic layer of AlAs", "sort": "in place of As", "height_over_the_boundary_A": 2.8, "neighbours": "4 Al at 2.03 Å", "replaces_atom": 85}, "partition_energy_eV": {"inside AlAs less inside GaAs": {"r2SCAN": -1.19, "HSE06": -1.19}}, "band_offsets_eV": {"r2SCAN": {"clean": {"valence": -0.5, "conduction": 0.34}, "doped": {"valence": -0.48, "conduction": 0.36}}, "HSE06": {"clean": {"valence": -0.5, "conduction": 0.22}, "doped": {"valence": -0.49, "conduction": 0.23}}}, "at_a_lower_density_in_r2SCAN": {"dopant_density_in_1e14_per_cm2": 0.78, "segregation_energy_eV": {"from the interior of GaAs": -1.25, "from the interior of AlAs": -0.02}, "band_offset_shift_eV": 0.0, "neighbours_at_the_interface": "4 Al at 2.02 Å"}, "sites": [{"relaxed_in": "r2SCAN", "place": "the interior of GaAs", "sort": "in place of As", "height_over_the_boundary_A": -14.2, "neighbours": "4 Ga at 2.08 Å", "replaces_atom": 37, "counts_as_the_interface": false, "energy_eV": {"r2SCAN": 1.22, "HSE06": 1.21}}, {"relaxed_in": "r2SCAN", "place": "the seventh atomic layer of GaAs", "sort": "in place of As", "height_over_the_boundary_A": -8.5, "neighbours": "4 Ga at 2.08 Å", "replaces_atom": 53, "counts_as_the_interface": false, "energy_eV": {"r2SCAN": 1.22}}, {"relaxed_in": "r2SCAN", "place": "the third atomic layer of GaAs", "sort": "in place of As", "height_over_the_boundary_A": -2.8, "neighbours": "4 Ga at 2.08 Å", "replaces_atom": 69, "counts_as_the_interface": true, "energy_eV": {"r2SCAN": 1.24}, "band_offset_shift_eV": {"r2SCAN": 0.01}}, {"relaxed_in": "r2SCAN", "place": "the first atomic layer of GaAs", "sort": "in place of As", "height_over_the_boundary_A": 0.1, "neighbours": "2 Al at 1.98 Å and 2 Ga at 2.13 Å", "replaces_atom": 77, "counts_as_the_interface": true, "energy_eV": {"r2SCAN": 0.56}, "band_offset_shift_eV": {"r2SCAN": 0.13}}, {"relaxed_in": "r2SCAN", "place": "the second atomic layer of AlAs", "sort": "in place of As", "height_over_the_boundary_A": 2.8, "neighbours": "4 Al at 2.03 Å", "replaces_atom": 85, "counts_as_the_interface": true, "energy_eV": {"r2SCAN": 0.0, "HSE06": 0.0}, "band_offset_shift_eV": {"r2SCAN": 0.02, "HSE06": 0.01}}, {"relaxed_in": "r2SCAN", "place": "the interior of AlAs", "sort": "in place of As", "height_over_the_boundary_A": 14.2, "neighbours": "4 Al at 2.03 Å", "replaces_atom": 117, "counts_as_the_interface": false, "energy_eV": {"r2SCAN": 0.03, "HSE06": 0.02}}], "change_in_an_electrons_potential_energy": {"about": "In r²SCAN, with the dopant on that lowest site: the median over the other atoms in slices of 4 Å, against the deep atoms of GaAs.", "height_over_the_boundary_A": [-25, -22, -18, -14, -10, -6, -2, 1, 6, 10, 14, 18, 22, 26, 28], "eV": [0.0, 0.0, 0.0, 0.0, 0.0, 0.0, 0.01, 0.01, 0.01, 0.01, 0.0, 0.0, 0.0, -0.01, 0.0]}, "structures": {"about": "Cartesian positions in Å, both relaxed in r²SCAN. The doped one has the lowest site at the interface, and began from PET-MAD's relaxed structure. Atoms count from 1.", "cell": [[8.0147, 0.0, 0.0], [0.0, 8.0147, 0.0], [0.0, 0.0, 56.7718]], "boundary_z": 27.62, "clean": ["Ga -0.001 -0.002 0.704", "Ga -0.001 4.006 0.704", "Ga 4.006 -0.002 0.704", "Ga 4.007 4.006 0.704", "As 2.003 -0.002 2.121", "As 2.003 4.005 2.121", "As 6.010 -0.002 2.120", "As 6.010 4.005 2.121", "Ga 2.002 2.001 3.537", "Ga 2.002 6.009 3.536", "Ga 6.009 2.002 3.537", "Ga 6.010 6.009 3.536", "As -0.002 2.002 4.952", "As -0.002 6.009 4.953", "As 4.005 2.003 4.953", "As 4.006 6.010 4.952", "Ga -0.002 -0.002 6.369", "Ga -0.003 4.005 6.369", "Ga 4.004 -0.001 6.369", "Ga 4.004 4.007 6.369", "As 2.001 0.000 7.786", "As 2.001 4.007 7.786", "As 6.008 0.000 7.785", "As 6.008 4.008 7.785", "Ga 1.999 2.004 9.203", "Ga 2.000 6.011 9.202", "Ga 6.006 2.004 9.202", "Ga 6.007 6.011 9.202", "As -0.005 2.006 10.618", "As -0.004 6.013 10.618", "As 4.003 2.006 10.619", "As 4.004 6.014 10.618", "Ga -0.006 0.002 12.034", "Ga -0.006 4.010 12.035", "Ga 4.001 0.003 12.035", "Ga 4.001 4.011 12.035", "As 1.997 0.006 13.452", "As 1.998 4.013 13.452", "As 6.005 0.006 13.451", "As 6.005 4.013 13.451", "Ga 1.996 2.009 14.869", "Ga 1.997 6.017 14.868", "Ga 6.003 2.010 14.867", "Ga 6.005 6.017 14.868", "As -0.009 2.012 16.284", "As -0.007 6.018 16.284", "As 4.000 2.010 16.284", "As 4.001 6.019 16.284", "Ga -0.007 0.007 17.700", "Ga -0.007 4.015 17.701", "Ga 4.000 0.007 17.702", "Ga 4.000 4.014 17.700", "As 1.996 0.008 19.118", "As 1.997 4.015 19.118", "As 6.005 0.008 19.117", "As 6.003 4.016 19.117", "Ga 1.999 2.011 20.534", "Ga 1.999 6.019 20.534", "Ga 6.005 2.012 20.533", "Ga 6.006 6.020 20.534", "As -0.005 2.010 21.950", "As -0.005 6.018 21.950", "As 4.003 2.010 21.950", "As 4.003 6.017 21.951", "Ga -0.002 0.006 23.367", "Ga -0.002 4.014 23.366", "Ga 4.005 0.006 23.367", "Ga 4.005 4.013 23.367", "As 2.002 0.004 24.782", "As 2.001 4.011 24.782", "As 6.009 0.003 24.782", "As 6.009 4.012 24.782", "Ga 2.006 2.007 26.199", "Ga 2.006 6.014 26.198", "Ga 6.014 2.007 26.198", "Ga 6.013 6.014 26.199", "As 0.002 2.005 27.621", "As 0.003 6.012 27.620", "As 4.010 2.005 27.621", "As 4.009 6.013 27.621", "Al 0.005 0.001 29.037", "Al 0.005 4.009 29.037", "Al 4.012 0.001 29.038", "Al 4.012 4.008 29.037", "As 2.008 -0.002 30.459", "As 2.008 4.005 30.459", "As 6.016 -0.002 30.459", "As 6.016 4.006 30.459", "Al 2.010 2.001 31.881", "Al 2.010 6.008 31.881", "Al 6.017 2.002 31.881", "Al 6.017 6.009 31.881", "As 0.006 2.000 33.304", "As 0.006 6.007 33.303", "As 4.014 1.999 33.304", "As 4.014 6.007 33.304", "Al 0.007 -0.004 34.725", "Al 0.006 4.004 34.726", "Al 4.014 -0.004 34.726", "Al 4.013 4.003 34.726", "As 2.010 -0.005 36.148", "As 2.010 4.002 36.148", "As 6.018 -0.005 36.148", "As 6.017 4.002 36.148", "Al 2.009 1.999 37.570", "Al 2.009 6.006 37.570", "Al 6.017 1.998 37.570", "Al 6.016 6.006 37.570", "As 0.005 1.999 38.992", "As 0.005 6.006 38.992", "As 4.013 1.999 38.992", "As 4.012 6.006 38.992", "Al 0.003 -0.005 40.415", "Al 0.003 4.003 40.414", "Al 4.011 -0.005 40.414", "Al 4.011 4.002 40.414", "As 2.007 -0.004 41.837", "As 2.007 4.003 41.836", "As 6.014 -0.004 41.837", "As 6.014 4.003 41.836", "Al 2.005 1.999 43.259", "Al 2.005 6.006 43.259", "Al 6.012 2.000 43.259", "Al 6.012 6.007 43.259", "As 0.001 2.001 44.681", "As 0.001 6.008 44.681", "As 4.009 2.000 44.681", "As 4.009 6.008 44.681", "Al -0.001 -0.003 46.103", "Al -0.001 4.005 46.103", "Al 4.007 -0.003 46.103", "Al 4.007 4.004 46.103", "As 2.002 -0.001 47.525", "As 2.003 4.005 47.525", "As 6.011 -0.002 47.526", "As 6.010 4.006 47.525", "Al 2.002 2.002 48.948", "Al 2.002 6.009 48.947", "Al 6.009 2.002 48.948", "Al 6.010 6.010 48.948", "As -0.002 2.003 50.370", "As -0.001 6.010 50.370", "As 4.006 2.003 50.370", "As 4.006 6.010 50.370", "Al -0.001 -0.001 51.793", "Al -0.001 4.007 51.792", "Al 4.006 -0.001 51.792", "Al 4.006 4.007 51.792", "As 2.002 -0.001 53.215", "As 2.002 4.007 53.215", "As 6.009 -0.001 53.215", "As 6.010 4.006 53.215", "Al 2.002 2.003 54.637", "Al 2.002 6.010 54.637", "Al 6.010 2.003 54.637", "Al 6.010 6.010 54.637", "As -0.002 2.002 56.054", "As -0.001 6.009 56.054", "As 4.006 2.002 56.054", "As 4.006 6.010 56.054"], "doped": ["Ga -0.002 0.002 0.695", "Ga -0.002 4.009 0.695", "Ga 4.006 0.002 0.695", "Ga 4.006 4.009 0.695", "As 2.002 0.003 2.121", "As 2.002 4.010 2.121", "As 6.009 0.003 2.121", "As 6.009 4.010 2.121", "Ga 2.002 2.006 3.547", "Ga 2.002 6.014 3.547", "Ga 6.009 2.006 3.547", "Ga 6.009 6.014 3.547", "As -0.002 2.007 4.973", "As -0.002 6.014 4.973", "As 4.005 2.007 4.973", "As 4.006 6.014 4.973", "Ga -0.001 0.003 6.400", "Ga -0.001 4.011 6.400", "Ga 4.005 0.003 6.400", "Ga 4.006 4.011 6.400", "As 2.002 0.003 7.827", "As 2.002 4.011 7.827", "As 6.009 0.003 7.826", "As 6.009 4.011 7.826", "Ga 2.002 2.007 9.254", "Ga 2.002 6.014 9.254", "Ga 6.009 2.007 9.253", "Ga 6.010 6.014 9.253", "As -0.002 2.008 10.680", "As -0.002 6.014 10.680", "As 4.006 2.008 10.680", "As 4.006 6.014 10.680", "Ga -0.002 0.003 12.105", "Ga -0.003 4.011 12.108", "Ga 4.007 0.003 12.105", "Ga 4.007 4.011 12.108", "As 2.002 0.003 13.530", "As 2.002 4.011 13.533", "As 6.010 0.003 13.533", "As 6.010 4.011 13.538", "Ga 2.002 2.006 14.957", "Ga 2.002 6.015 14.957", "Ga 6.010 2.004 14.963", "Ga 6.010 6.017 14.963", "As 0.002 2.004 16.387", "As 0.002 6.017 16.387", "As 4.003 2.004 16.387", "As 4.003 6.017 16.387", "Ga 0.005 0.003 17.819", "Ga 0.001 4.010 17.808", "Ga 4.000 0.002 17.819", "Ga 4.004 4.010 17.808", "As 2.003 0.002 19.262", "As 2.003 4.009 19.238", "As 6.010 0.002 19.235", "As 6.010 4.010 19.226", "Ga 2.003 2.019 20.680", "Ga 2.003 5.999 20.681", "Ga 6.010 2.009 20.652", "Ga 6.010 6.009 20.654", "As -0.016 2.017 22.093", "As -0.016 5.998 22.094", "As 4.022 2.017 22.093", "As 4.022 5.998 22.094", "Ga -0.004 0.000 23.493", "Ga -0.036 4.007 23.547", "Ga 4.011 0.001 23.493", "Ga 4.043 4.006 23.547", "As 2.003 -0.003 24.891", "As 2.004 4.005 24.908", "As 6.011 -0.004 24.922", "As 6.011 4.005 25.059", "Ga 2.002 1.998 26.308", "Ga 2.005 6.010 26.310", "Ga 6.015 1.920 26.435", "Ga 6.008 6.088 26.439", "As 0.067 1.935 27.802", "As 0.067 6.075 27.801", "As 3.942 1.936 27.799", "As 3.941 6.074 27.803", "Al 0.325 -0.003 29.335", "Al 0.031 4.006 29.098", "Al 3.683 0.000 29.333", "Al 3.979 4.003 29.098", "N 2.006 -0.006 30.477", "As 2.005 4.001 30.514", "As 6.013 -0.005 30.415", "As 6.013 4.002 30.469", "Al 2.005 1.678 31.610", "Al 2.006 6.323 31.611", "Al 6.013 1.965 31.838", "Al 6.014 6.040 31.839", "As 0.068 1.936 33.144", "As 0.068 6.068 33.145", "As 3.943 1.935 33.144", "As 3.944 6.068 33.145", "Al 0.006 -0.005 34.634", "Al 0.074 4.002 34.512", "Al 4.004 -0.006 34.633", "Al 3.935 4.002 34.511", "As 2.005 -0.005 36.060", "As 2.004 4.003 36.025", "As 6.012 -0.005 36.039", "As 6.011 4.002 35.896", "Al 2.003 2.006 37.461", "Al 2.003 6.000 37.461", "Al 6.011 2.032 37.410", "Al 6.011 5.973 37.410", "As -0.014 2.014 38.867", "As -0.014 5.994 38.867", "As 4.020 2.014 38.867", "As 4.020 5.994 38.867", "Al -0.013 -0.004 40.285", "Al -0.006 4.004 40.310", "Al 4.018 -0.003 40.285", "Al 4.010 4.004 40.310", "As 2.002 -0.003 41.709", "As 2.002 4.005 41.733", "As 6.010 -0.003 41.731", "As 6.010 4.005 41.743", "Al 2.002 1.996 43.155", "Al 2.002 6.014 43.155", "Al 6.009 1.999 43.165", "Al 6.009 6.011 43.165", "As 0.001 1.999 44.591", "As 0.001 6.012 44.591", "As 4.003 1.999 44.591", "As 4.003 6.012 44.591", "Al -0.001 -0.002 46.024", "Al 0.000 4.006 46.019", "Al 4.004 -0.002 46.024", "Al 4.004 4.006 46.020", "As 2.002 -0.001 47.456", "As 2.002 4.007 47.453", "As 6.009 -0.001 47.454", "As 6.009 4.007 47.450", "Al 2.002 2.004 48.885", "Al 2.002 6.010 48.885", "Al 6.009 2.004 48.883", "Al 6.009 6.009 48.883", "As -0.003 2.004 50.315", "As -0.003 6.011 50.315", "As 4.006 2.004 50.315", "As 4.006 6.011 50.315", "Al -0.002 0.000 51.746", "Al -0.002 4.008 51.747", "Al 4.006 0.000 51.746", "Al 4.006 4.008 51.747", "As 2.002 0.001 53.177", "As 2.002 4.008 53.178", "As 6.009 0.001 53.178", "As 6.009 4.008 53.179", "Al 2.002 2.005 54.609", "Al 2.002 6.012 54.609", "Al 6.009 2.005 54.609", "Al 6.009 6.012 54.609", "As -0.002 2.005 56.036", "As -0.002 6.013 56.036", "As 4.005 2.005 56.036", "As 4.005 6.013 56.036"]}, "run_times": ["r²SCAN relaxation in our DFT code, 7 runs (160 atoms): 205 to 451 s each on 16 vCPUs (AMD EPYC).", "search of the dopant's sites with the learned potential PET-MAD (160 atoms): 176 s on 16 vCPUs (Intel Xeon).", "r²SCAN single point in our DFT code (160 atoms): 236 s on 60 vCPUs (Intel Xeon).", "r²SCAN single point in our DFT code, 14 runs (160 atoms): 83 to 374 s each on 16 vCPUs (AMD EPYC).", "HSE06 single point in our DFT code (160 atoms): 223 s on 60 vCPUs (Intel Xeon).", "HSE06 single point in our DFT code, 7 runs (160 atoms): 121 to 186 s each on 32 vCPUs (AMD EPYC).", "r²SCAN relaxation in our DFT code, 4 runs (320 atoms): 137 to 347 s each on 32 vCPUs (AMD EPYC).", "r²SCAN single point in our DFT code, 4 runs (320 atoms): 230 to 553 s each on 32 vCPUs (AMD EPYC).", "r²SCAN band edges of a bulk crystal in our DFT code, 4 runs (2 atoms): 2 to 7 s each on 16 vCPUs (AMD EPYC).", "HSE06 band edges of a bulk crystal in our DFT code, 2 runs (2 atoms): 8 to 9 s each on 16 vCPUs (AMD EPYC)."]}